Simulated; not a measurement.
{"formula": "Cs5U2S4AtCl8", "space_group": "Immm", "property": "magnetic ground state among collinear orders", "method": {"name": "r²SCAN+rVV10", "program": "dft", "known_error": "On compounds of Ce, Yb and the actinides in our tests, it told rightly whether a magnet has a net moment or is an antiferromagnet in 29 of 41, and gave moments to 30 of 43 that have no magnetic order."}, "notes": ["The moments are spins alone, and a site's is that within a sphere whose radius is about 0.4 of its atom's shortest bond.", "The values with spin–orbit coupling rest on a further run, with no atom moved and the spins started along c. All the others leave it out. A small change in an actinide's spin doesn't show that the coupling matters little.", "Nearly all the compounds of At from which the hull is built are copies of like elements' compounds, so a missing competing phase is likelier than usual.", "Spin–orbit coupling, left out unless a result names it, is strong in At. In our r²SCAN tests it raised four astatides' formation energies by 0.2 eV per At atom, lowered KAtF₄'s by as much, and narrowed the astatides' gaps by up to 0.9 eV.", "A partly filled 5f shell has several states in r²SCAN, and a calculation can end in one that is up to 0.1 eV per atom above the lowest, with another gap and another ranking of the magnetic orders.", "The moments on uranium are the spins alone, without the orbital moment, which opposes the spin and is usually as large or larger. The real moments on uranium, and their order, may be quite different, or they may vanish.", "r²SCAN puts the filled 5f levels of uranium too high and the empty ones too low, so the real gap may be much wider than r²SCAN's, as it was by 1.5 to 2 eV in our tests of three dioxides.", "With spin–orbit coupling a gap in r²SCAN+rVV10 is usually too narrow, so it needn't be nearer the real one than the gap without."], "caution": "Some of these results are doubtful; see the notes after them.", "values": {"magnetic_order": "antiferromagnetic", "kind_of_order_is_decided_in_this_method": true, "net_moment_μB_per_formula_unit": 0.0, "site_moments_μB": {"U": [1.87, -1.87]}, "with_spin_orbit": {"sizes_of_spin_moments_μB": {"U": 1.76}}, "without_it_on_the_same_k_points": {"sizes_of_spin_moments_μB": {"U": 1.87}}}, "structure": {"cell": {"a": 7.477, "b": 10.461, "c": 17.375}, "sites": [["Cs", "2a", 0, 0, 0], ["Cs", "8l", 0, 0.259, 0.3359], ["U", "4j", 0.5, 0, 0.391], ["S", "8n", 0.2408, 0.4009, 0], ["At", "2b", 0, 0.5, 0.5], ["Cl", "8l", 0, 0.2406, 0.1396], ["Cl", "8m", 0.2572, 0, 0.2785]], "relaxed_in": "r²SCAN+rVV10", "starting_structure": "a guess, made by putting other elements into another crystal's structure, with its cell estimated from like compounds, by learned potentials and a fit to DFT's volumes"}, "ground_state": {"method": "r²SCAN+rVV10", "program": "dft", "energy_above_hull_meV_per_atom": 0}, "notes_on_the_results": {"notes": ["By their coarse meshes of k-points, the list's energies can be several meV off.", "Spins are opposed in all of the U–U pairs at 3.79 Å. The spins form alternating (001) layers, 3.8 to 4.9 Å apart.", "This is the lowest state found from ten collinear starts. The list's distances and energies, per U, are from rougher runs with fewer k-points, on the structure relaxed from parallel spins. With the two compared states relaxed and with the full k-points, this state lies 10.0 meV per U below parallel spins. The list leaves out further states, from +3.9 up.", "This order ends lower than in the list, after a relaxation that shifts atoms by up to 0.07 Å."]}}